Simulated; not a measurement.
{"material": "amorphous SiO₂/largely crystalline HfO₂ with an oxide layer of 50% Ac and 50% P", "family": "dipole layers between amorphous silica and largely crystalline hafnia", "design": {"dopant": "P", "codopant": "Ac", "share": 50}, "added_cations_1e14_per_cm2": {"Ac": 3.63, "P": 3.63}, "method": "Learned potentials made this structure. NEP89 quenched the two films, and PET-MAD relaxed them, and then, with every mass set to 25 u, melted the middle of the stack at 5000 K, held it at 3200 K for 4.5 ps, cooled it to 1400 K in 9 ps and then to 100 K, and relaxed it. r²SCAN at 500 eV (PAW, Γ point, dipole correction) then relaxed it for up to 12 steps, towards 0.12 eV/Å. Atoms tagged 0 stayed where the potentials put them, and those tagged 2 moved as one body. The undoped stacks' and crystalline oxides' values were calculated beforehand in the DFT code, with the same PAW files. A threshold shift is the vacuum step of a blank, which is the same stack with a layer of HfO₂, less this stack's. In trials with P alone, no chain of bonds joined the silica to the hafnia in 3 of 16 cells. The shift of such a cell is that of two separate faces with the oxide between them, and not of a bonded gate stack.", "check_against_measurements": "This method missed its check: for six elements, differences between mean shifts were 0.32 V off, where 0.25 was allowed and predicting no change gives 0.44. That supports a large change's direction, and not its size. The other quantities are unchecked. No measured shift was compared for Ac. No measured shift was compared for P.", "limits": "There is no silicon channel, gate metal or fixed charge, and the layer was put at the interface by hand. The potentials have no explicit long-range electrostatics. PET-MAD's energies favour large dipoles more than r²SCAN's do, so it probably exaggerates differences between layers. The slab's free faces can set its gap. The melt's height is fixed by an assumed volume for each oxide, which the added thickness mostly repeats.", "note": "This is one small glass. Its step scatters from glass to glass by 0.6 to 1.2 V, depending on the layer, so only the mean of many is a prediction. A state's shares are as the DFT code divides it among the atoms, and another division would give other shares.", "zero_of_the_shifts": "The blank only adds HfO₂ to HfO₂, which should shift nothing, yet its vacuum step lies 0.26 ± 0.05 V from that of the stack with no layer, for an unknown cause. So the zero of these shifts is unsure by about that much, and those from the blank were mostly more negative than the measured ones.", "threshold_shift_of_all_cells_V": {"mean": -0.328, "standard_error": 0.091, "cells": 127, "mean_from_the_stack_with_no_layer": -0.067}, "r2SCAN": {"vacuum_step_hafnia_less_silica_eV": -0.682, "slab_gap_eV": 3.979, "highest_filled_state_shares": {"O": 0.94, "Si": 0.0, "Hf": 0.03, "P": 0.0, "Ac": 0.03}, "lowest_empty_state_shares": {"O": 0.4, "Si": 0.0, "Hf": 0.55, "P": 0.0, "Ac": 0.05}, "threshold_shift_V": -0.945, "largest_force_left_eV_per_angstrom": 0.117, "dopants": {"Ac": {"effective_coordination_number": 5.28, "oxygen_bond_angstrom": 2.541, "share_of_its_oxygens_on_Si": 0.26, "share_of_its_oxygens_on_Hf": 0.7}, "P": {"effective_coordination_number": 3.95, "oxygen_bond_angstrom": 1.54, "share_of_its_oxygens_on_Si": 0.19, "share_of_its_oxygens_on_Hf": 0.69}}, "Si_O_Si_bridges": 43, "oxygens_on_one_Si": 10, "O_O_bonds": 0}, "structure_from_the_learned_potentials": {"cell_angstrom": [10.5, 10.5, 30.0], "elements": "O O O Si O Si Si Si O O O O O O Si O Si Si O O O O O O Si O Si O O Si Si Si O Si O O O Si Si O O O O O O O O Si O O O Si O Si O O O O O O Si O Si O Si O Si O Si O Si O O O O O O O Hf O O O O O O Hf Hf Hf O Hf O Hf O O Hf O O O O O O O O O O Hf O O Hf O O O O Hf O Hf Hf O O O O Hf O Hf O O Hf O O O Hf Hf O O Hf Hf Hf Hf O Hf Hf O O Hf O O P O O Ac O P Ac O O O O O Ac P P O O Ac O O O O", "tags": "101000111111111001111000110001010101111100111011101011100000001001110000112112112122122211111222121211211222112211112222212112211111212222212221111111111111111111111111", "positions_angstrom": [[4.416, 8.792, 10.891], [4.009, 0.845, 5.762], [1.221, 3.274, 12.464], [4.506, 9.771, 5.877], [3.148, 3.468, 6.229], [2.521, 4.906, 6.826], [2.998, 5.079, 9.778], [9.177, 2.949, 9.202], [3.975, 10.26, 13.059], [6.095, 7.429, 14.134], [9.675, 4.611, 11.682], [9.867, 9.361, 12.167], [2.788, 5.435, 13.681], [7.377, 8.547, 12.073], [7.247, 2.091, 11.263], [4.399, 2.02, 8.122], [7.486, 9.611, 6.068], [4.83, 1.184, 9.558], [3.043, 2.251, 13.809], [3.543, 0.69, 10.456], [7.922, 0.634, 11.517], [7.993, 0.663, 5.927], [10.472, 0.589, 6.311], [8.596, 8.468, 5.654], [3.486, 9.957, 11.548], [5.644, 6.611, 11.532], [9.773, 7.464, 6.21], [3.448, 8.718, 5.166], [9.188, 4.302, 8.339], [1.419, 2.508, 13.909], [3.411, 1.947, 6.824], [6.699, 7.199, 12.693], [0.634, 7.739, 5.32], [0.524, 3.869, 11.14], [2.069, 1.305, 7.483], [1.952, 9.493, 11.698], [0.933, 7.236, 12.713], [8.44, 9.567, 11.399], [1.726, 6.574, 13.95], [7.885, 2.999, 10.12], [2.666, 6.396, 6.118], [0.243, 10.16, 8.707], [8.687, 9.096, 9.853], [3.871, 4.029, 10.601], [1.448, 4.862, 10.262], [9.349, 5.873, 6.137], [5.802, 10.367, 9.381], [0.695, 8.509, 11.728], [0.458, 7.94, 10.23], [8.902, 1.745, 8.205], [5.687, 2.003, 10.781], [9.834, 4.478, 6.851], [3.403, 6.587, 10.224], [8.474, 4.509, 12.738], [0.0, 2.726, 10.111], [1.863, 9.152, 7.006], [10.144, 7.732, 7.787], [6.03, 9.548, 5.295], [9.42, 3.087, 6.045], [0.948, 4.583, 7.0], [9.185, 1.55, 6.605], [3.348, 5.159, 8.183], [4.807, 7.336, 10.332], [7.209, 9.273, 7.631], [2.166, 7.961, 5.891], [7.447, 3.216, 12.519], [10.098, 8.715, 9.091], [7.671, 5.878, 12.703], [1.078, 0.036, 7.367], [4.611, 9.432, 7.474], [5.838, 8.989, 8.429], [5.655, 7.423, 8.818], [1.097, 3.279, 15.29], [2.462, 7.853, 14.692], [1.722, 4.279, 24.782], [0.6, 1.127, 21.032], [1.627, 9.688, 18.974], [4.161, 0.77, 24.832], [0.061, 9.035, 17.592], [6.5, 2.294, 18.804], [1.757, 2.533, 22.825], [3.783, 2.043, 19.507], [1.721, 0.779, 24.778], [6.974, 7.774, 24.783], [0.956, 0.31, 16.798], [5.599, 4.273, 23.309], [0.35, 4.276, 23.306], [8.267, 6.022, 24.406], [8.057, 1.18, 14.599], [9.168, 5.856, 18.797], [4.429, 10.269, 18.979], [1.722, 5.912, 20.642], [8.808, 3.352, 19.548], [4.164, 4.272, 24.833], [5.598, 0.772, 23.31], [9.412, 0.775, 24.834], [3.235, 0.39, 21.129], [1.759, 9.524, 22.824], [3.078, 7.399, 20.454], [9.414, 4.274, 24.832], [9.254, 1.945, 17.303], [6.459, 7.661, 18.688], [9.73, 2.527, 23.016], [0.686, 4.154, 21.228], [7.325, 5.138, 18.2], [8.265, 9.522, 24.408], [9.735, 9.527, 23.019], [4.482, 2.522, 23.019], [2.127, 9.04, 20.776], [8.272, 6.537, 20.405], [7.009, 6.025, 22.823], [9.733, 6.025, 23.013], [9.313, 9.571, 16.065], [2.042, 2.7, 20.734], [0.569, 7.802, 21.14], [9.885, 0.901, 15.629], [8.264, 2.524, 24.409], [4.484, 9.521, 23.016], [7.01, 9.519, 22.826], [6.973, 4.276, 24.779], [1.723, 7.773, 24.776], [2.647, 0.682, 17.87], [1.76, 6.021, 22.82], [7.704, 3.237, 17.656], [5.815, 7.775, 21.233], [4.484, 6.022, 23.016], [0.348, 0.778, 23.309], [9.454, 10.069, 18.923], [1.329, 2.222, 18.757], [2.836, 4.42, 19.888], [4.011, 0.727, 14.788], [9.854, 1.437, 19.469], [9.415, 7.772, 24.829], [6.009, 4.328, 21.028], [0.351, 7.773, 23.304], [5.602, 7.771, 23.309], [3.015, 6.021, 24.405], [3.014, 2.524, 24.408], [4.164, 7.771, 24.833], [7.133, 2.656, 20.649], [3.015, 9.521, 24.407], [7.007, 2.522, 22.826], [6.971, 0.773, 24.779], [6.325, 6.242, 20.168], [8.577, 6.591, 15.346], [9.674, 4.778, 16.717], [2.972, 8.114, 16.163], [5.94, 0.341, 15.722], [9.15, 4.397, 14.267], [4.464, 4.026, 12.758], [6.734, 2.817, 15.927], [4.366, 0.756, 20.142], [1.83, 4.207, 17.276], [3.338, 9.658, 16.186], [9.231, 7.549, 17.888], [0.666, 5.683, 18.904], [4.158, 7.277, 16.53], [0.544, 1.153, 14.008], [6.823, 8.036, 16.379], [6.665, 1.554, 15.054], [9.57, 5.484, 15.338], [3.398, 1.818, 16.47], [1.725, 7.853, 17.018], [7.696, 9.168, 20.45], [5.67, 0.919, 20.973], [8.358, 1.048, 20.76], [5.611, 1.893, 13.96], [0.533, 5.984, 15.009]]}, "structure_after_r2SCAN": {"cell_angstrom": [10.5, 10.5, 30.0], "elements": "O O O Si O Si Si Si O O O O O O Si O Si Si O O O O O O Si O Si O O Si Si Si O Si O O O Si Si O O O O O O O O Si O O O Si O Si O O O O O O Si O Si O Si O Si O Si O Si O O O O O O O Hf O O O O O O Hf Hf Hf O Hf O Hf O O Hf O O O O O O O O O O Hf O O Hf O O O O Hf O Hf Hf O O O O Hf O Hf O O Hf O O O Hf Hf O O Hf Hf Hf Hf O Hf Hf O O Hf O O P O O Ac O P Ac O O O O O Ac P P O O Ac O O O O", "tags": "101000111111111001111000110001010101111100111011101011100000001001110000112112112122122211111222121211211222112211112222212112211111212222212221111111111111111111111111", "positions_angstrom": [[4.4, 8.79, 10.792], [4.009, 0.845, 5.762], [1.264, 3.337, 12.365], [4.506, 9.771, 5.877], [3.148, 3.468, 6.229], [2.521, 4.906, 6.826], [3.009, 5.065, 9.765], [9.172, 2.948, 9.194], [4.043, 10.248, 12.938], [6.136, 7.393, 14.039], [9.699, 4.655, 11.508], [9.865, 9.298, 12.137], [2.913, 5.401, 13.629], [7.345, 8.575, 11.992], [7.258, 2.085, 11.231], [4.399, 2.02, 8.122], [7.486, 9.611, 6.068], [4.838, 1.189, 9.544], [3.158, 2.265, 13.649], [3.527, 0.682, 10.381], [7.962, 0.641, 11.473], [7.993, 0.663, 5.927], [10.472, 0.589, 6.311], [8.596, 8.468, 5.654], [3.48, 9.949, 11.465], [5.637, 6.604, 11.471], [9.773, 7.464, 6.21], [3.448, 8.718, 5.166], [9.188, 4.302, 8.339], [1.525, 2.43, 13.699], [3.411, 1.947, 6.824], [6.718, 7.202, 12.595], [0.634, 7.739, 5.32], [0.548, 3.872, 11.042], [2.069, 1.305, 7.483], [1.957, 9.477, 11.642], [1.0, 7.186, 12.626], [8.454, 9.568, 11.363], [1.87, 6.569, 13.831], [7.855, 2.994, 10.065], [2.666, 6.396, 6.118], [0.243, 10.16, 8.707], [8.689, 9.092, 9.82], [3.893, 4.009, 10.547], [1.445, 4.85, 10.139], [9.349, 5.873, 6.137], [5.821, 10.379, 9.362], [0.711, 8.484, 11.688], [0.468, 7.919, 10.191], [8.902, 1.745, 8.205], [5.693, 1.996, 10.766], [9.834, 4.478, 6.851], [3.38, 6.575, 10.221], [8.536, 4.552, 12.597], [0.003, 2.687, 10.073], [1.863, 9.152, 7.006], [10.144, 7.732, 7.787], [6.03, 9.548, 5.295], [9.42, 3.087, 6.045], [0.948, 4.583, 7.0], [9.185, 1.55, 6.605], [3.348, 5.159, 8.183], [4.782, 7.324, 10.291], [7.209, 9.273, 7.631], [2.166, 7.961, 5.891], [7.519, 3.249, 12.442], [10.102, 8.714, 9.083], [7.708, 5.899, 12.55], [1.078, 0.036, 7.367], [4.611, 9.432, 7.474], [5.838, 8.989, 8.429], [5.655, 7.423, 8.818], [1.031, 3.022, 15.132], [2.644, 7.867, 14.48], [1.96, 4.313, 24.464], [0.81, 1.192, 20.724], [1.823, 9.717, 18.694], [4.399, 0.804, 24.514], [0.233, 9.082, 17.298], [6.685, 2.358, 18.487], [1.995, 2.566, 22.507], [4.005, 2.104, 19.227], [1.959, 0.813, 24.46], [7.212, 7.807, 24.465], [1.177, 0.331, 16.497], [5.837, 4.307, 22.991], [0.588, 4.31, 22.988], [8.505, 6.056, 24.088], [8.252, 1.26, 14.367], [9.342, 5.865, 18.533], [4.589, 10.313, 18.69], [1.941, 5.941, 20.31], [8.985, 3.456, 19.243], [4.402, 4.306, 24.515], [5.836, 0.805, 22.992], [9.65, 0.809, 24.516], [3.438, 0.452, 20.838], [1.997, 9.558, 22.506], [3.309, 7.415, 20.115], [9.652, 4.308, 24.514], [9.405, 1.998, 17.048], [6.682, 7.754, 18.457], [9.968, 2.561, 22.698], [0.924, 4.189, 20.918], [7.453, 5.21, 17.946], [8.503, 9.556, 24.09], [9.973, 9.561, 22.701], [4.72, 2.556, 22.701], [2.384, 9.063, 20.461], [8.465, 6.537, 20.138], [7.247, 6.058, 22.505], [9.971, 6.058, 22.695], [9.496, 9.663, 15.813], [2.26, 2.717, 20.428], [0.807, 7.847, 20.816], [10.124, 1.002, 15.366], [8.502, 2.558, 24.091], [4.722, 9.555, 22.698], [7.248, 9.552, 22.507], [7.211, 4.31, 24.461], [1.961, 7.806, 24.458], [2.812, 0.722, 17.624], [1.998, 6.054, 22.502], [7.874, 3.323, 17.353], [6.047, 7.816, 20.944], [4.722, 6.056, 22.698], [0.586, 0.811, 22.991], [9.696, 10.162, 18.625], [1.526, 2.262, 18.46], [3.031, 4.46, 19.517], [4.19, 0.757, 14.62], [10.036, 1.532, 19.163], [9.653, 7.806, 24.511], [6.19, 4.358, 20.744], [0.589, 7.807, 22.986], [5.84, 7.805, 22.991], [3.253, 6.055, 24.087], [3.252, 2.557, 24.09], [4.402, 7.805, 24.515], [7.317, 2.708, 20.33], [3.253, 9.554, 24.089], [7.245, 2.556, 22.508], [7.209, 0.806, 24.461], [6.506, 6.283, 19.866], [8.798, 6.694, 15.081], [9.741, 4.806, 16.506], [3.172, 8.142, 15.948], [6.16, 0.389, 15.535], [9.274, 4.447, 14.081], [4.654, 4.074, 12.671], [6.868, 2.898, 15.631], [4.57, 0.804, 19.844], [2.063, 4.246, 16.995], [3.552, 9.678, 15.951], [9.429, 7.599, 17.675], [0.845, 5.702, 18.61], [4.336, 7.295, 16.333], [0.708, 1.041, 13.655], [7.037, 8.176, 16.182], [6.853, 1.59, 14.821], [9.708, 5.529, 15.143], [3.589, 1.882, 16.249], [1.91, 7.898, 16.779], [8.064, 9.138, 20.185], [5.869, 0.971, 20.664], [8.561, 1.12, 20.442], [5.783, 1.85, 13.714], [0.715, 5.932, 14.903]]}, "run_times": ["melt and quench of 2 cells with the learned potential PET-MAD, 64 runs (168 atoms): 2,144 to 7,727 s each on 4 vCPUs (AMD EPYC, Intel Xeon).", "r²SCAN relaxation, 127 runs (168 atoms): 392 to 2,006 s each on 16 vCPUs (AMD EPYC, Intel Xeon).", "HSE06 single point, 4 runs (168 atoms): 931 to 1,715 s each on 16 vCPUs (AMD EPYC, Intel Xeon)."]}